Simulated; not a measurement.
{"formula": "HgCd4Cl8", "space_group": "C2/m", "property": "band gap", "method": {"name": "HSE06, without phonons or spin–orbit coupling, but for the values that name the coupling", "program": "dft", "known_error": "In our tests on 31 oxides and halides of Zn, Cd, Ga, In, Ge, Sn or Sb, HSE06's gap was nearly always narrower than the measured one, by 0.55 eV on average."}, "notes": ["The change that spin–orbit coupling makes to the gap is from HSE06 made self-consistent with it.", "Coordinates of k are in the reciprocal axes of the conventional cell."], "structure": {"cell": {"a": 18.231, "b": 3.843, "c": 12.434, "beta": 129.7}, "sites": [["Hg", "2a", 0, 0, 0], ["Cd", "4i", 0.1449, 0, 0.4626], ["Cd", "4i", 0.3371, 0, 0.173], ["Cl", "4i", 0.0405, 0, 0.7479], ["Cl", "4i", 0.2889, 0, 0.9202], ["Cl", "4i", 0.3332, 0, 0.6594], ["Cl", "4i", 0.3749, 0, 0.4157]], "relaxed_in": "r²SCAN+rVV10", "starting_structure": "a calculated one from the Alexandria database"}, "values": {"band_gap_eV": 2.19, "gap_type": "indirect", "valence_top_at": "zone-boundary point k = (0.5, 0.5, −0.5)", "conduction_bottom_at": "Γ", "least_direct_gap_eV": 3.37, "least_direct_gap_at": "zone-boundary point k = (0.5, 0.5, −0.5)", "band_gap_with_spin_orbit_eV": 2.21, "least_direct_gap_with_spin_orbit_eV": 3.37}, "ground_state": {"method": "r²SCAN+rVV10", "program": "dft", "energy_above_hull_meV_per_atom": 38, "band_gap_eV": 1.89, "band_gap_with_spin_orbit_eV": 1.9, "magnetic_order": "none"}, "run_times": {"this_property": ["HSE06 single point with band energies (13 atoms, 36 k-points, bands at 5 k-points): 37 s on 16 vCPUs (Intel Xeon).", "HSE06 single point (13 atoms, 24 k-points): 21 s on 16 vCPUs (Intel Xeon).", "HSE06+SOC single point (13 atoms, 24 k-points): 2.4 min on 16 vCPUs (Intel Xeon).", "Together these used 54 vCPU-minutes."]}}